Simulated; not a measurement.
{"formula": "Ru2SnSi", "space_group": "P4/mmm", "property": "band gap", "method": {"name": "HSE06, without phonons or spin–orbit coupling", "program": "dft", "known_error": "In our tests HSE06 closed several narrow gaps, of up to 0.3 eV, and an optical one of 0.75 eV. A zero can also be false where the real crystal has a lower symmetry."}, "structure": {"cell": {"a": 3.003, "c": 6.414}, "sites": [["Ru", "2g", 0, 0, 0.2824], ["Sn", "1c", 0.5, 0.5, 0], ["Si", "1d", 0.5, 0.5, 0.5]], "relaxed_in": "r²SCAN", "starting_structure": "a calculated one from the Alexandria database"}, "values": {"band_gap_eV": 0.0, "band_gap_with_spin_orbit_eV": null}, "ground_state": {"method": "r²SCAN", "program": "dft", "energy_above_hull_meV_per_atom": 102, "band_gap_eV": 0.0, "band_gap_with_spin_orbit_eV": 0.0, "magnetic_order": "none"}, "notes_on_the_results": {"notes": ["HSE06 with spin–orbit coupling wasn't run, since so plain a metal would have no gap with it either."]}, "run_times": {"this_property": ["HSE06 single point with band energies (4 atoms, 405 k-points, bands at 13 k-points): 13 s on 16 vCPUs (Intel Xeon)."]}}